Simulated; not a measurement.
{"material": "A free film of monoclinic (P2₁/c) HfO2 with (-111) faces, 5 layers of cations thick, at its crystal's own lattice, bare", "series": ["A free film of a compound in the phase monoclinic (P2₁/c) with (-111) faces, 5 layers of cations thick, at its crystal's own lattice, bare. What changes is the compound.", "A free film of monoclinic (P2₁/c) HfO2 with (-111) faces, at its crystal's own lattice, bare. What changes is the thickness.", "A free film of monoclinic (P2₁/c) HfO2 with (-111) faces, 5 layers of cations thick, bare. What changes is the strain.", "A free film of monoclinic (P2₁/c) HfO2 with (-111) faces, 5 layers of cations thick, at its crystal's own lattice, with both faces ended alike. What changes is the ending.", "A free film of monoclinic (P2₁/c) HfO2 with (-111) faces, 5 layers of cations thick, at its crystal's own lattice, bare. What changes is the cell, in which a larger one allows more reconstructions.", "A free film of HfO2 with faces that come from the fluorite cube's {111}, 5 layers of cations thick, at its crystal's own lattice, bare. What changes is the phase and its face.", "A free film of HfO2, about 1.5 nm thick, at its crystal's own lattice, bare. What changes is the phase and its face."], "method": "Plane-wave PAW DFT in VASP 6.6.1, with static nuclei and a 600 eV cutoff, on a neutral periodic film of Hf20O40 with 14 Å of vacuum and a dipole correction. It was cut from the crystal's r²SCAN+rVV10 structure (indexed on a cell of 5.087, 5.183 and 5.249 Å at 90.0°, 99.3° and 90.0°), with a face of 6.693 × 7.262 Å at 63.7°. Energies are on a 1×2 k-mesh that is shifted off Γ. Levels are on a 2×2 one with Γ, which can miss a band's edge, and so are HSE06's energies, as differences from r²SCAN+rVV10's. One-shot HSE06 is HSE06's energy and levels on r²SCAN+rVV10's orbitals, without self-consistency. There is no vibrational energy, substrate or electrode. The learned potential PET-MAD, with an electrostatic term of ours, relaxed 255 arrangements of a face on 1 cut between the layers of cations, with the inside held, and then 10 whole films. It also relaxed 3 starts made from the forms that like films take at another thickness or strain, in a smaller cell or in a like compound. With steps from PET-MAD, r²SCAN+rVV10 relaxed 1 structure. No larger cell was searched, and no other phase unless this film or a like one fell into it. Every atom was free, with no symmetry. The other functionals' values are single points on that structure and on its crystal's. By our own marks, a film keeps its phase if at most a twentieth of its middle layers' bonds break, as few are new, and as vectors they lie within 0.42 Å of the crystal's on average. A bond that moves by over 1.2 Å counts as broken.", "known_errors": ["r²SCAN+rVV10's bare surface energies, as means over Wulff shapes, against 17 measured on oxides, nearly all by calorimetry on powders: 28% off on average (our mark is 25%), and 7 are too large in size; the changes between them are 79% off (mark 50%), and 37 of 49 go the right way. This missed our marks. The measurements disagree too: monoclinic ZrO2 has 3.45 J/m² by its heat of solution (Radha et al., 2009), and 1.93 by that of adsorbing water (Drazin and Castro, 2015).", "r²SCAN+rVV10's shifts of the outer atoms, against 18 from diffraction on TiO2, Al2O3, MgO and ZnO: 64% off on average (our mark is 40%), and 12 are too large in size; 16 of 18 have the right sign. This missed our marks.", "The crystals' ionisation energies in HSE06, one-shot or self-consistent, against 9 from photoemission on oxides and GaN: 7% off on average (our mark is 10%), and 3 are too large in size; the changes between them are 71% off (mark 50%), and 24 of 27 go the right way. This missed our marks.", "A search with twice the effort, from another seed, found a lower form, by over 0.02 J/m², in 0 of 40 bare films that keep their phase. The largest gain was 0.00 J/m², or 0% of their mean surface energy.", "The records give the forms so found, but a film with no such start may have missed as much.", "In PBEsol, Quantum ESPRESSO's energies for each area differ from VASP's by 1.1% on average, in 82 of our bare films.", "On average over the 348 of our bare HfO2 films that had both, one-shot HSE06 differs from self-consistent HSE06 by 0.3% in the energy for each area, +0.05 eV (+0.6%) in the ionisation energy and +0.13 eV (+2.5%) in the gap.", "Another code, our DFT code, with its own PAW files, puts the polar, antipolar and tetragonal crystals' r²SCAN+rVV10 energies over the monoclinic's within 2.1 meV per cation of VASP's, and within 3.5%."], "thickness_at_the_crystal's_density_nm": 1.57, "r²SCAN+rVV10_phase": "Of the 50 bonds that its middle has as cut, it has broken 0, and it has made 0 new. As vectors they lie 0.02 Å from the crystal's. The coordination there is 6.7. So it keeps its phase.", "energies": {"about": "The film's energy over that of its crystal, for the area of its two faces, so it's their mean.", "surface_energy_J_per_m2": {"r²SCAN+rVV10": 1.505, "r²SCAN": 1.263, "PBEsol": 1.178, "LDA": 1.396, "one-shot HSE06": 1.13, "spread_as_percent_of_the_main_value": 25}, "the_compound's_usual_phase": "monoclinic (P2₁/c)", "the_film's_energy_over_that_phase's_crystal_meV_per_cation": {"r²SCAN+rVV10": 409.1, "r²SCAN": 343.3, "PBEsol": 320.4, "LDA": 379.7, "one-shot HSE06": 307.3}}, "r²SCAN+rVV10_stress": {"about": "The film's stress beyond its crystal's, as the mean of its two faces. It's positive where a face would shrink, and x is along the cell's first axis.", "surface_stress_N_per_m": {"xx": 3.96, "yy": 2.42, "xy": 0.09}}, "levels_eV": {"the_top's_vacuum_over_the_bottom's": {"r²SCAN+rVV10": 0.0, "r²SCAN": 0.0, "PBEsol": 0.0, "LDA": 0.0}, "about_the_edges": "Against the vacuum beside each face. The film's own edges are its last filled and first empty levels, wherever in the film they lie. The crystal's edges are those of the bulk, placed by the mean potential at the middle layers' cations, so they leave out surface states and confinement.", "the_film's_own_edges": {"r²SCAN+rVV10": {"top": {"ionisation_energy": 6.84, "electron_affinity": 2.62}, "bottom": {"ionisation_energy": 6.84, "electron_affinity": 2.62}, "gap": 4.22}, "one-shot HSE06": {"top": {"ionisation_energy": 7.6, "electron_affinity": 2.16}, "bottom": {"ionisation_energy": 7.6, "electron_affinity": 2.16}, "gap": 5.44}}, "the_crystal's_edges": {"r²SCAN+rVV10": {"top": {"ionisation_energy": 7.28, "electron_affinity": 2.73}, "bottom": {"ionisation_energy": 7.28, "electron_affinity": 2.73}, "gap": 4.56}, "one-shot HSE06": {"top": {"ionisation_energy": 8.02, "electron_affinity": 2.27}, "bottom": {"ionisation_energy": 8.02, "electron_affinity": 2.27}, "gap": 5.75}}}, "r²SCAN+rVV10_structure": {"about": "Coordinations are Hoppe's effective ones, with their weighted bond lengths. An anion's charge is Bader's, with its hydrogens'. A face's anions are those down to 1.2 Å under its outer layer of cations.", "space_group_within_0.05_A": "P-1", "its_cut_leaves_two_like_faces": true, "the_crystal": {"coordination": 6.8, "bond_A": 2.125, "bader_charge_e": 2.65, "anions": ["4 O on 3 cations at 2.08 Å, -1.30 e", "4 O on 4 cations at 2.19 Å, -1.35 e"]}, "layers_of_cations_from_the_top": {"coordination": [5.8, 6.8, 6.7, 6.8, 5.8], "bond_A": [2.106, 2.125, 2.124, 2.125, 2.106], "bader_charge_e": [2.62, 2.66, 2.66, 2.66, 2.62]}, "spacings_between_them_A": [3.15, 3.14, 3.14, 3.15], "their_changes_from_the_crystal's_percent": [0.5, 0.2, 0.2, 0.5], "each_face's_anions_and_any_foreign_ones_inside": {"top": ["1 O on 2 cations at 1.97 Å, -1.21 e", "4 O on 3 cations at 2.13 Å, -1.33 e", "2 O on 4 cations at 2.18 Å, -1.35 e"], "bottom": ["1 O on 2 cations at 1.97 Å, -1.21 e", "4 O on 3 cations at 2.13 Å, -1.33 e", "2 O on 4 cations at 2.18 Å, -1.35 e"]}, "cell_A": [[6.693, 0.0, 0.0], [3.221, 6.509, 0.0], [0.0, 0.0, 29.0]], "fractional_positions": {"O": "0.7801 0.2145 0.7594; 0.1590 0.3451 0.7442; 0.6926 0.8588 0.7402; 0.3926 0.5249 0.7282; 0.1250 0.8876 0.7187; 0.8016 0.5313 0.6925; 0.3557 0.0572 0.6852; 0.7075 0.1876 0.6733; 0.0979 0.5974 0.6519; 0.4565 0.7094 0.6388; 0.0108 0.2356 0.6308; 0.6973 0.8819 0.6157; 0.4184 0.2603 0.6001; 0.1041 0.9042 0.5858; 0.6596 0.4329 0.5783; 0.0215 0.5524 0.5659; 0.4038 0.9547 0.5428; 0.7605 0.0799 0.5298; 0.3191 0.6043 0.5224; 0.0015 0.2520 0.5077; 0.7254 0.6261 0.4923; 0.4078 0.2738 0.4776; 0.9664 0.7982 0.4702; 0.3231 0.9234 0.4572; 0.7054 0.3258 0.4341; 0.0672 0.4452 0.4217; 0.6227 0.9739 0.4142; 0.3085 0.6178 0.3998; 0.0296 0.9962 0.3843; 0.7161 0.6425 0.3692; 0.2703 0.1687 0.3612; 0.6290 0.2806 0.3481; 0.0192 0.6906 0.3267; 0.3711 0.8210 0.3148; 0.9252 0.3469 0.3075; 0.6017 0.9906 0.2813; 0.3342 0.3532 0.2719; 0.0342 0.0193 0.2598; 0.5678 0.5330 0.2558; 0.9467 0.6636 0.2406", "Hf": "0.5246 0.2006 0.7287; 0.0385 0.6438 0.7194; 0.9876 0.2032 0.7100; 0.4778 0.7527 0.7095; 0.8202 0.5680 0.6201; 0.3382 0.0245 0.6121; 0.7757 0.1212 0.6051; 0.3006 0.5705 0.5958; 0.1233 0.9403 0.5118; 0.6472 0.3873 0.5030; 0.0798 0.4909 0.4970; 0.6035 0.9378 0.4883; 0.4263 0.3075 0.4042; 0.9512 0.7568 0.3949; 0.3887 0.8536 0.3879; 0.9067 0.3101 0.3799; 0.2490 0.1254 0.2905; 0.7392 0.6750 0.2900; 0.6883 0.2343 0.2806; 0.2022 0.6776 0.2713"}}, "run_times": ["a crystal's r²SCAN+rVV10 relaxation in VASP, with steps from PET-MAD (12 atoms): 473 s on 16 vCPUs (AMD EPYC).", "a search of the faces with the learned potential PET-MAD, 2 runs (60 atoms): 224 to 301 s each on 16 vCPUs (AMD EPYC, Intel Xeon).", "a film's r²SCAN+rVV10 relaxation in VASP, with steps from PET-MAD (60 atoms): 847 s on 16 vCPUs (AMD EPYC).", "relaxations with the learned potential PET-MAD (60 atoms): 51 s on 8 vCPUs (Intel Xeon).", "a film's single points in VASP, in r²SCAN+rVV10, r²SCAN, PBEsol and the LDA, with Bader's charges by critic2 (60 atoms): 738 s on 16 vCPUs (AMD EPYC).", "a film's one-shot HSE06 single point in VASP, after one in r²SCAN+rVV10 (60 atoms): 966 s on 16 vCPUs (AMD EPYC).", "a crystal's single points in VASP, in r²SCAN+rVV10, r²SCAN, PBEsol and the LDA, with Bader's charges by critic2 (12 atoms): 213 s on 8 vCPUs (AMD EPYC).", "a crystal's one-shot HSE06 single point in VASP, after one in r²SCAN+rVV10, 2 runs (12 atoms): 135 to 283 s each on 8 vCPUs (AMD EPYC).", "a crystal's single points in VASP, in r²SCAN+rVV10, r²SCAN, PBEsol and the LDA, with Bader's charges by critic2 (12 atoms): 176 s on 16 vCPUs (AMD EPYC)."]}